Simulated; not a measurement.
{"formula": "ZrTi", "space_group": "Pmc2_1", "property": "electric field gradients and quadrupole couplings", "method": {"name": "r²SCAN", "program": "dft", "known_error": "In our tests on 74 crystals, 83 quadrupole couplings of various elements lay typically 10% from the measured ones, and within 25% four times in five, though small ones can be far off."}, "notes": ["The gradients are for atoms at rest. Vzz is the tensor's principal value of largest size. A coupling is the size of eQVzz/h, for the isotope's tabulated quadrupole moment Q (Stone, IAEA, INDC(NDS)-0833, 2021). A site's number counts its element's sites in the structure's order."], "caution": "Some of these results are doubtful; see the notes after them.", "values": {"sites": {"Zr1": {"Vzz_1e21_V_per_m2": 4.0, "asymmetry": 0.53, "isotope": "91Zr", "quadrupole_coupling_size_MHz": 17.0, "highest_NQR_line_MHz": 4.86}, "Zr2": {"Vzz_1e21_V_per_m2": 7.71, "asymmetry": 0.2, "isotope": "91Zr", "quadrupole_coupling_size_MHz": 32.8, "highest_NQR_line_MHz": 9.76}, "Zr3": {"Vzz_1e21_V_per_m2": 7.34, "asymmetry": 0.21, "isotope": "91Zr", "quadrupole_coupling_size_MHz": 31.2, "highest_NQR_line_MHz": 9.29}, "Ti1": {"Vzz_1e21_V_per_m2": -1.05, "asymmetry": 0.21, "Vzz_axis": "towards a neighbouring Zr", "isotope": "49Ti", "quadrupole_coupling_size_MHz": 6.3, "highest_NQR_line_MHz": 1.34}, "Ti2": {"Vzz_1e21_V_per_m2": 2.08, "asymmetry": 0.67, "Vzz_axis": "along a", "isotope": "49Ti", "quadrupole_coupling_size_MHz": 12.4, "highest_NQR_line_MHz": 2.54}, "Ti3": {"Vzz_1e21_V_per_m2": -1.52, "asymmetry": 0.36, "Vzz_axis": "at 35° to its shortest bond (to Ti)", "isotope": "49Ti", "quadrupole_coupling_size_MHz": 9.05, "highest_NQR_line_MHz": 1.91}}}, "structure": {"cell": {"a": 4.827, "b": 9.517, "c": 5.325}, "sites": [["Zr", "2a", 0, 0.0825, 0], ["Zr", "2a", 0, 0.4057, 0.0365], ["Zr", "2b", 0.5, 0.3978, 0.6583], ["Ti", "2a", 0, 0.238, 0.5026], ["Ti", "2b", 0.5, 0.083, 0.6571], ["Ti", "2b", 0.5, 0.2353, 0.1855]], "relaxed_in": "r²SCAN", "starting_structure": "a calculated one from the Open Quantum Materials Database"}, "ground_state": {"method": "r²SCAN", "program": "dft", "energy_above_hull_meV_per_atom": 51, "magnetic_order": "none"}, "notes_on_the_results": {"notes": ["At Zr1, Zr2 and Zr3, a coarser mesh of k-points may change the gradient by up to a quarter, or by 0.04 × 10²¹ V/m² where it is small.", "The remaining notes are on the crystal's structure and ground state.", "Another structure of this formula, one from OQMD in space group Amm2, lies 6 meV per atom below the crystal."]}, "run_times": {"this_property": ["r²SCAN single point with electric field gradients, 2 runs (12 atoms): 23 s (392 k-points) and 27 s (800 k-points) on 16 vCPUs (AMD EPYC)."]}}